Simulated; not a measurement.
{"formula": "Ba2FeTeO6", "space_group": "I4/mmm", "property": "relaxed structure and formation energy", "method": {"name": "r²SCAN+U (U = 2.5 eV on Fe)", "program": "dft", "known_error": "On oxides and halides with a U in our tests, it missed measured formation enthalpies by 0.03 eV per atom and volumes by 1% on average. Its competing phases and elements may have used any of our builds. Put on one zero, their energies agreed within 0.13 meV per atom in nine of ten, but about one magnetic run in fifty ended in another state."}, "notes": ["A learned potential took the relaxation's first steps, and DFT finished it. No distortion of lower symmetry was looked for, except any that an order of spins or orbitals brings, so the crystal may be unstable against one.", "The values with spin–orbit coupling rest on a further run, with no atom moved and the spins started along c. All the others leave it out.", "The hull is built from a list of measured and predicted phases of these elements, in the same method. Most of those were relaxed by a learned potential and then loosely by DFT, which in a few left the potential's cell as it was.", "The energies of the metals with a U, and of O₂, F₂ and Cl₂, each have a shift that is fitted to measured formation enthalpies.", "A label such as O1 counts that element's sites, in the structure's order.", "The formation energy is relative to bcc Ba, Fe's fitted energy, trigonal Te and O₂'s fitted energy.", "Our list of phases has no other structure of this formula, so none was compared.", "Its gap is called direct or indirect in the zone of the magnetic cell, which is twice as large as the crystal's primitive cell and folds its bands.", "In our tests on oxides, the gap in r²SCAN with a U missed measured ones by 0.5 eV on average, and was about as often too wide as too narrow.", "r²SCAN+U can choose the wrong magnetic order, or give one to a crystal that really has none.", "With a U, an order of the d orbitals can distort a crystal far more than it really does."], "caution": "Some of these results are doubtful; see the notes after them.", "values": {"formation_energy_eV_per_atom": -2.282, "energy_above_hull_meV_per_atom": 16, "band_gap_eV": 1.17, "gap_is_direct": false, "least_direct_gap_eV": 1.62, "density_g_per_cm3": 6.68, "volume_Å3_per_atom": 13.77, "magnetic_order": "antiferromagnetic", "kind_of_order_is_decided_in_this_method": true, "net_moment_μB_per_formula_unit": 0.0, "formation_energy_with_spin_orbit_eV_per_atom": -2.275, "band_gap_with_spin_orbit_eV": 1.18, "dimensions_of_bonding": 3, "is_polar": false, "nearest_neighbours_Å": {"Te–O": 1.93, "Fe–O": 2.04, "Ba–O": 2.88}, "neighbours": {"Ba": "12 O (8 at 2.88 and 4 at 2.94 Å) [BaO₁₂ cuboctahedron]", "Fe": "6 O (2 at 2.04 and 4 at 2.22 Å) [FeO₆ octahedron]", "Te": "6 O (4 at 1.93 and 2 at 1.95 Å) [TeO₆ octahedron]", "O1": "1 Te at 1.95 Å, 1 Fe at 2.04 Å (Te–O–Fe 180°) and 4 Ba at 2.94 Å", "O2": "1 Te at 1.93 Å, 1 Fe at 2.22 Å (Te–O–Fe 180°) and 4 Ba at 2.88 Å"}, "shortest_distances_of_other_pairs_Å": {"Ba–Fe": 3.55, "Ba–Ba": 3.99}, "lowest_mixture_of_other_formulas": [{"formula": "Ba3Fe2TeO9", "space_group": "P6_3mc", "share_of_atoms": 0.75, "formation_energy_eV_per_atom": -2.335, "structure_is_from": "the Materials Project"}, {"formula": "BaTeO3", "space_group": "P2_1/m", "share_of_atoms": 0.25, "formation_energy_eV_per_atom": -2.186, "structure_is_from": "the Materials Project"}], "energy_above_that_mixture_meV_per_atom": 16}, "structure": {"cell": {"a": 5.874, "c": 7.984}, "sites": [["Ba", "4d", 0, 0.5, 0.25], ["Fe", "2a", 0, 0, 0], ["Te", "2b", 0, 0, 0.5], ["O", "4e", 0, 0, 0.2553], ["O", "8h", 0.2675, 0.2675, 0]], "relaxed_in": "r²SCAN+U (U = 2.5 eV on Fe)", "before_relaxation": {"source": "a calculated one from the Open Quantum Materials Database", "space_group": "Fm-3m", "cell": {"a": 8.197}, "sites": [["Ba", "8c", 0.25, 0.25, 0.25], ["Fe", "4a", 0, 0, 0], ["Te", "4b", 0.5, 0.5, 0.5], ["O", "24e", 0.251, 0, 0]]}}, "notes_on_the_results": {"notes": ["The crystal's relaxation began in space group Fm-3m with 10 atoms in the primitive cell, and didn't keep that symmetry.", "Through its 12 O, Ba shares faces with 6 Ba, 4 Fe and 4 Te, and corners with 12 Ba. Through its 6 O, Fe shares faces with 8 Ba, and corners with 6 Te. Through its 6 O, Te shares faces with 8 Ba, and corners with 6 Fe.", "Occupations of the d shells' natural orbitals, out of 1 for each spin, with U = 2.5 eV on Fe: Fe, majority 1.00 × 3, 0.99, 0.98 and minority 0.99, 0.12, 0.06, 0.05 × 2.", "The electrons with a U may settle in several states, and this is the lowest that a search found in this cell. The orbitals with a U have less symmetry than the starting structure, and the atoms were free to follow."]}, "run_times": {"relaxation_and_ground_state": ["The learned potential PET-OMat, first guess at the structure, which DFT may not use (10 atoms): 8 s on 4 vCPUs (AMD EPYC).", "r²SCAN+U single point, 5 runs (10 atoms, 4×4×4 k-mesh, spin-polarised): 9 to 17 s each on 4 vCPUs (AMD EPYC), summing to 65 s.", "r²SCAN+U search for the lowest filling of the orbitals, 3 runs (spin-polarised, light settings): from 8 s (20 atoms, 8 k-points) to 32 s (10 atoms, 16 k-points) on 4 vCPUs (AMD EPYC), summing to 61 s.", "r²SCAN+U single point, 14 runs: from 6 s (10 atoms, 75 k-points, light settings) to 19 s (10 atoms, 7×7×7 k-mesh, spin-polarised) on 4 vCPUs (AMD EPYC), summing to 2.8 min.", "r²SCAN+U single point (20 atoms, 150 k-points, spin-polarised): 10 s on 16 vCPUs (AMD EPYC).", "r²SCAN+U relaxation (10 atoms, 5×5×5 k-mesh, spin-polarised, 5 steps): 26 s on 4 vCPUs (AMD EPYC).", "r²SCAN+U relaxation, 3 runs (spin-polarised): from 11 s (10 atoms, 5×5×5 k-mesh, 6 steps) to 13 s (10 atoms, 5×5×5 k-mesh, 5 steps) on 16 vCPUs (AMD EPYC), summing to 35 s.", "r²SCAN+U single point with band energies, 2 runs (20 atoms, 150 k-points, spin-polarised): 10 s (bands at 6 k-points) and 17 s (bands at 44 k-points) on 16 vCPUs (AMD EPYC).", "r²SCAN+U single point with band energies (20 atoms, 36 k-points, bands at 12 k-points, spin-polarised): 19 s on 4 vCPUs (AMD EPYC).", "r²SCAN+U+SOC single point with band energies (20 atoms, 36 k-points, bands at 12 k-points): 18 s on 16 vCPUs (AMD EPYC).", "Together these used 47 vCPU-minutes."]}}